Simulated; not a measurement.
{"formula": "Y2CrVO8", "space_group": "F222", "property": "lattice thermal conductivity", "of": {"temperature_K": 300}, "method": {"name": "the phonons' Boltzmann equation with three-phonon, four-phonon and isotope scattering but none by spins, and wave-like tunnelling between branches, on forces from r²SCAN+U", "program": "The DFT code, phono3py 4.13 and FourPhonon 1.3, with our own scripts for the force constants", "known_error": "Our test against measurement left out runs that failed such a check."}, "notes": ["The crystal is taken as perfectly ordered, and any mixing of its elements on one kind of site, as in a solid solution, would usually lower the conductivity, and greatly if their masses differ widely.", "The forces are those of the ferromagnetic state that was calculated, at 0 K. Heat that the spins carry is left out, and so is their scattering of phonons. That scattering would lower the lattice's part, above all where the spins are disordered. In our test at 300 K, MnF₂, MnO and MnTe, and NiO and Fe₂O₃ with a U, came out at 0.7 to 1.4 times their measured conductivities, but Cr₂O₃ at 3.4 times.", "An element's sites are numbered in the order in which the structure lists them.", "Wavevectors q are in the reciprocal axes of the conventional cell.", "The remaining notes are on the crystal's structure and ground state.", "r²SCAN+U can choose the wrong magnetic order, or give one to a crystal that really has none.", "With a U, an order of the d orbitals can distort a crystal far more than it really does."], "caution": "Some of these results are doubtful; see the notes after them.", "structure": {"cell": {"a": 6.266, "b": 10.028, "c": 10.113}, "sites": [["Y", "4a", 0, 0, 0], ["Y", "4c", 0.25, 0.25, 0.25], ["Cr", "4b", 0, 0, 0.5], ["V", "4d", 0.25, 0.25, 0.75], ["O", "16k", 0.0752, 0.1568, 0.8407], ["O", "16k", 0.1731, 0.0953, 0.4125]], "relaxed_in": "r²SCAN+U (U = 1 eV on Cr and 1 eV on V)", "starting_structure": "a calculated one, made by putting other elements into a structure from the Materials Project or the Crystallography Open Database and relaxing it with the learned potential PET-OMat"}, "values": {"conductivity_W_per_m_K": null}, "ground_state": {"method": "r²SCAN+U", "program": "dft", "energy_above_hull_meV_per_atom": 1, "magnetic_order": "ferromagnetic", "kind_of_order_is_decided_in_this_method": false}, "notes_on_the_results": {"notes": ["Those differ slightly, which adds to the error of any difference between the runs, and can by itself fail a check.", "The conductivity isn't settled, since the fitted force constants miss the harmonic forces by 5.1%, where the limit is 5%. That is a failure of the fit, which in a magnet or a metal can come of the electrons changing their state as the atoms move.", "The solution itself came to 6.55 W/(m K), as a mean over directions. That and the figures below may be far off, and count as no values. The force constants were fitted to the forces in 118 randomly displaced supercells, with Born charges found by perturbation theory with PBEsol+U, on the crystal as relaxed in that, with a U of 2.8 eV on Cr and 2.4 eV on V.", "By direction, the solution came to 8.30 W/(m K) along a, 5.74 along b and 5.62 along c.", "The heat capacity is 2.34 MJ/(m³ K). In displacements as large as classical thermal motion's, the cubic forces are 15% of the harmonic ones. The strongest bonds set that figure, which says little of a loosely held atom. Over all the modes, most of which carry little heat, the phonons' widths are on average 2.3% of their frequencies. Four-phonon collisions make 8% of the scattering of those that carry the heat.", "Half of the heat is carried by phonons below 77 cm⁻¹, and nine tenths below 196, in a spectrum that reaches 950 and whose widest gap runs from 501 to 762. Half is carried by free paths of over 19 nm, in modes that hold 1.6% of the heat capacity. Half is carried by phonons that are faster than 3.5 km/s, and half by those that live longer than 5.2 ps. These medians follow whichever modes still carry the heat, so more scattering can raise them.", "By frequency, in steps of 50 cm⁻¹ from zero, the shares of the heat are 26, 40, 14, 11, 3, 1 and 2%, with 4% above 350. By branch, counted from the lowest at each wavevector, the first 6 carry 33, 23, 17, 3, 2 and 2%, and the other 30 together 20%.", "These are the 8 modes with the largest shares of the heat on this mesh of 700 wavevectors, each with its number of equivalent wavevectors, its frequency, speed and lifetime, and their joint share: branch 3 at q = (1/7, 0, 1/5), ×4, 75 cm⁻¹, 7.6 km/s, 9.3 ps, 2.1%; branch 3 at q = (1/7, 0, 0), ×2, 66 cm⁻¹, 8.4 km/s, 12 ps, 2.1%; branch 3 at q = (0, 1/5, 0), ×2, 41 cm⁻¹, 6.0 km/s, 26 ps, 2.0%; branch 3 at q = (1/7, 1/5, 1/5), ×8, 87 cm⁻¹, 6.8 km/s, 6.3 ps, 2.0%; branch 3 at q = (0, 0, 1/5), ×2, 42 cm⁻¹, 6.3 km/s, 24 ps, 1.9%; branch 3 at q = (1/7, 1/5, 0), ×4, 75 cm⁻¹, 7.5 km/s, 7.8 ps, 1.8%; branch 1 at q = (0, 0, 1/5), ×2, 22 cm⁻¹, 3.3 km/s, 65 ps, 1.5%; branch 1 at q = (0, 1/5, 0), ×2, 23 cm⁻¹, 3.5 km/s, 58 ps, 1.5%. The modes nearest Γ also stand for the longer waves that the mesh misses, so their shares, and those of the lowest frequencies, depend on the mesh.", "It would be 10% higher without four-phonon scattering, the same with one isotope of each element, and the same by relaxation times. Tunnelling between modes gives 8% of it, or 0.53 W/(m K), which is left out of the shares of the heat above. Our own correction for the longest sound waves, which phono3py's mesh samples poorly, gives 11% of the conductivity. In grains of 100 nm, whose walls scatter every phonon, it is 5.00 W/(m K), or 76% as much. That includes 0.53 W/(m K) of tunnelling, which was calculated again with the walls' scattering added to the modes' widths. Of the heat in those grains, tunnelling aside, half is carried below 90 cm⁻¹ and nine tenths below 221, and the lowest three branches carry 65%. With tunnelling, the conductivity within such a grain is 6.57 W/(m K) along a, 4.22 along b and 4.22 along c. Tunnelling isn't calculated again for the mean values without four-phonon scattering and with one isotope of each element, but is held at 0.53 W/(m K).", "By the fitted force constants, the lowest optical mode at Γ is 92 cm⁻¹, with 100% of its kinetic energy on O (57% on O1 and 43% on O2); and the lowest mode of the waves that double the cell, at the zone-boundary point q = (1, 0, 0), is 60 cm⁻¹, with 49% of its kinetic energy on Y (26% on Y2 and 24% on Y1), 25% on O (13% on O1 and 12% on O2), 13% on Cr and 12% on V. A mode can be low because its atoms are heavy, so these shares needn't show which atom is held most loosely.", "A separate calculation of its harmonic spectrum, by frozen waves, found no imaginary mode at its own wavevectors.", "The remaining notes are on the crystal's structure and ground state.", "The crystal's relaxation began in space group I-4m2 with 12 atoms in the primitive cell, and didn't keep that symmetry.", "The magnetic order is undecided, since the lowest states are too close to rank with confidence.", "The gap depends on the order: in r²SCAN+U and on the same k-points, another state, with opposed spins and no net moment, has a gap that is 0.15 eV wider.", "In our tests on oxides of tetravalent or pentavalent Cr, so narrow a gap in r²SCAN with a U was typically a quarter of HSE06's. So it may be several times too narrow, though the only one that we could set against measurement was too wide."]}, "run_times": {"this_property": ["Drawing of randomly displaced supercells: 3 s on 4 vCPUs (AMD EPYC).", "r²SCAN+U single point, 120 runs (spin-polarised): from 53 s (48 atoms, 3×3×3 k-mesh) to 16 min (60 atoms, 72 k-points) on 16 vCPUs (AMD EPYC), summing to 5.3 h.", "r²SCAN+U single point, with its SCF unconverged, 2 runs (60 atoms, 25 k-points, spin-polarised): 14 to 15 min each on 16 vCPUs (AMD EPYC).", "r²SCAN+U single point, 2 runs (60 atoms, 25 k-points, spin-polarised): 16 min each on 32 vCPUs (Intel Xeon).", "PBEsol+U single point, 5 runs (12 atoms, spin-polarised): from 7 s (32 k-points, light settings) to 28 s (256 k-points) on 4 vCPUs (AMD EPYC), summing to 65 s.", "PBEsol+U search for the lowest filling of the orbitals, 2 runs (12 atoms, 3×3×3 k-mesh, spin-polarised, light settings): 7 to 21 s each on 4 vCPUs (AMD EPYC).", "PBEsol+U relaxation, 2 runs (12 atoms, spin-polarised): 12 s (240 k-points, 2 steps) and 20 s (5×5×5 k-mesh, 7 steps) on 16 vCPUs (AMD EPYC).", "PBEsol+U single point with band energies (12 atoms, 240 k-points, bands at 151 k-points, spin-polarised): 19 s on 16 vCPUs (AMD EPYC).", "PBEsol+U single point with band energies (12 atoms, 240 k-points, bands at 24 k-points, spin-polarised): 25 s on 4 vCPUs (AMD EPYC).", "PBEsol+U DFPT permittivity and Born charges with their ground state (12 atoms, 240 k-points, further k-points of its own for the field's response, spin-polarised): 37 s on 16 vCPUs (AMD EPYC).", "phono3py and FourPhonon, phonon Boltzmann transport with three-phonon scattering and randomly sampled four-phonon processes, after a fit of force constants to given forces (12 atoms, 700 three-phonon q-points): 3.3 min on 16 vCPUs (Intel Xeon).", "Together these used 112 vCPU-hours."]}}